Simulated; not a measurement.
{"formula": "CoCr3(PO4)4", "space_group": "Pm", "property": "refractive index and optical absorption", "method": {"name": "r²SCAN+U by independent particles, moved to HSE06's gap, without excitons, local fields, phonons or spin–orbit coupling", "program": "dft", "known_error": "We have no test on magnets, and in our tests on 54 other crystals with direct gaps over 1.2 eV, it missed the refractive index measured below the gap by 3% on average."}, "notes": ["The onsets share the error of HSE06's gap. In our tests on 44 magnetic insulators of 3d metals, HSE06 missed the measured gap, mostly an edge of absorption, by 0.7 eV on average, and was usually too wide.", "Coordinates of k are in the reciprocal axes of the conventional cell.", "The remaining notes are on the crystal's structure and ground state.", "In our tests on oxides, the gap in r²SCAN with a U missed measured ones by 0.5 eV on average, and was about as often too wide as too narrow.", "r²SCAN+U can choose the wrong magnetic order, or give one to a crystal that really has none."], "caution": "Some of these results are doubtful; see the notes after them.", "structure": {"cell": {"a": 4.719, "b": 5.658, "c": 9.702, "beta": 90.85}, "sites": [["Co", "1a", -0.0061, 0, 0.0096], ["Cr", "1a", 0.3906, 0, 0.5087], ["Cr", "1b", 0.4971, 0.5, 0.0473], ["Cr", "1b", 0.8923, 0.5, 0.5474], ["P", "1a", 0.5558, 0, 0.1893], ["P", "1a", 0.8364, 0, 0.6895], ["P", "1b", 0.0633, 0.5, 0.867], ["P", "1b", 0.3252, 0.5, 0.3648], ["O", "1a", 0.1508, 0, 0.6661], ["O", "1a", 0.2367, 0, 0.1616], ["O", "1a", 0.614, 0, 0.3426], ["O", "1a", 0.7806, 0, 0.8433], ["O", "1b", 0.1216, 0.5, 0.7139], ["O", "1b", 0.2583, 0.5, 0.2126], ["O", "1b", 0.6413, 0.5, 0.3902], ["O", "1b", 0.7482, 0.5, 0.8918], ["O", "2c", 0.2208, 0.2907, 0.9418], ["O", "2c", 0.1739, 0.2899, 0.4426], ["O", "2c", 0.7025, 0.2123, 0.1157], ["O", "2c", 0.6794, 0.2098, 0.6137]], "relaxed_in": "r²SCAN+U (U = 2.3 eV on Co and 1 eV on Cr)", "starting_structure": "a calculated one from the Materials Project"}, "values": {"refractive_index_at_long_wavelengths": 1.91, "electronic_permittivity": 3.66, "refractive_index_at_589_nm": 2.04, "refractive_index_at_589_nm_by_polarisation": {"along b": 1.94, "at 39° from a": 2.0, "at 40° from c": 2.17}, "birefringence_at_long_wavelengths": 0.151, "birefringence_at_589_nm": 0.231, "abbe_number": null, "onset_of_direct_absorption_at_1_per_μm_eV": 2.35, "onset_above_band_gap_eV": 0.13, "onset_of_direct_absorption_at_10_per_μm_eV": 2.82, "direct_absorption_at_589_nm_per_μm": 0, "efficiency_of_an_ideal_solar_cell_0.5_μm_thick_by_direct_absorption_percent": 14.9}, "ground_state": {"method": "r²SCAN+U", "program": "dft", "energy_above_hull_meV_per_atom": 34, "magnetic_order": "ferrimagnetic", "kind_of_order_is_decided_in_this_method": false}, "notes_on_the_results": {"notes": ["Every transition is moved up by 1.39 eV, which makes the least direct gap 2.25 eV, as in HSE06. The band gap in HSE06 is 2.22 eV, and without phonons nothing is absorbed between the two.", "The transition across r²SCAN+U's least direct gap, at the zone-boundary point k = (0.5, 0, 0), is forbidden or nearly so: its Kane energy 2|p|²/m is under 0.01 eV. No transition at that point up to 3.0 eV higher has a mean Kane energy of 1 eV.", "The polarisations' onsets lie close together: their spread, from where one reaches 1 per μm to where all do, is 0.04 eV.", "Up to 9 eV, the mean ε₂, smoothed, has peaks of 1.2 at 2.8 eV, 1.3 at 4.4 eV and 2.9 at 7.9 eV.", "The mean index rises by 0.1680 from 656 to 486 nm, for an Abbe number of 6.2, which doesn't count, since the crystal absorbs at or near those wavelengths.", "Sunlight (AM1.5G) offers 10.3 mA/cm² above the band gap of 2.22 eV, of which a film 500 nm thick on a mirror, with no reflection at its front, absorbs 8.4. With only the radiative loss of a perfect absorber with that gap, a film's efficiency would be 14.9%. That is as uncertain as the absorption near the edge.", "The shift exceeds the gap that it corrects, so the strength of the absorption near the edge is uncertain. Where that absorption is strong, the index is uncertain too, even at long wavelengths. In a magnet one shift for all transitions is crude, and those within an ion's own shell, which colour many such crystals, are missing."]}, "run_times": {"this_property": ["HSE06 single point with band energies (24 atoms, 30 k-points, bands at 7 k-points, spin-polarised): 95 s on 16 vCPUs (AMD EPYC).", "r²SCAN+U single point with independent-particle optics, 2 runs (24 atoms, 168 k-points, spin-polarised): 2.1 min (1 k-point for the optics, 50 empty bands) and 20 min (82 empty bands) on 16 vCPUs (AMD EPYC).", "Together these used 6.2 vCPU-hours."]}}